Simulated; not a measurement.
{"formula": "Sc3PtSi3", "space_group": "C2/m", "property": "plasma frequency and Fermi velocity", "method": {"name": "r²SCAN", "program": "The DFT code and BoltzTraP2 26.3.1", "known_error": "In our tests on 28 metals, its plasma frequencies missed the measured ones by 13% in the median and were mostly too high, most of all in the magnets Fe and FeSn, at 1.7 and 2.6 times the measured."}, "notes": ["BoltzTraP2 interpolated the bands from 614 irreducible k-points. The sums over the Fermi surface are at 300 K, without spin–orbit coupling. The plasma frequency is Drude's, unscreened. All electrons are taken to have one mean free path λ, which isn't calculated. Correlations that make electrons heavier are left out."], "caution": "The crystal's structure or ground state is in some doubt; see the notes after the results.", "structure": {"cell": {"a": 9.923, "b": 4.056, "c": 12.957, "beta": 109.66}, "sites": [["Sc", "4i", 0.0236, 0, 0.3743], ["Sc", "4i", 0.1034, 0, 0.9241], ["Sc", "4i", 0.2381, 0, 0.2235], ["Pt", "4i", 0.2569, 0, 0.6077], ["Si", "4i", 0.3735, 0, 0.4573], ["Si", "4i", 0.3849, 0, 0.9259], ["Si", "4i", 0.4732, 0, 0.7718]], "relaxed_in": "r²SCAN", "starting_structure": "a calculated one from the Alexandria database"}, "values": {"plasma_frequency_eV": 2.59, "rms_fermi_velocity_1e5_m_per_s": 3.32, "resistivity_times_mean_free_path_1e-16_ohm_m2": 26.0, "lowest_plasma_frequency_eV": 2.35, "highest_plasma_frequency_eV": 3.01, "resistivity_times_mean_free_path_along_best_axis_1e-16_ohm_m2": 20.3, "resistivity_times_mean_free_path_along_worst_axis_1e-16_ohm_m2": 31.4}, "ground_state": {"method": "r²SCAN", "program": "dft", "energy_above_hull_meV_per_atom": 27, "magnetic_order": "none"}, "notes_on_the_results": {"notes": ["The plasma frequency is 3.01 eV at 16° from a, 2.36 along b and 2.35 at 16° from the normal to the ab plane, with a root mean square of 2.59. On their own k-mesh, these sums have 0.41 states per eV and atom at the Fermi level.", "The resistivity times λ is 20.3 × 10⁻¹⁶ Ω m² at 13° from a, 29.1 along b and 31.4 at 13° from the normal to the ab plane, with a harmonic mean of 26.0.", "The remaining notes are on the crystal's structure and ground state.", "The crystal lies 27 meV per atom above another structure of this formula, one from the Materials Project in space group Pnma."]}, "run_times": {"this_property": ["r²SCAN single point with band energies, 5 runs (14 atoms, 200 k-points): from 10 s (bands at 82 k-points) to 77 s (bands at 614 k-points) on 16 vCPUs, summing to 2.4 min.", "BoltzTraP2, band interpolation and Boltzmann transport, 3 runs (14 atoms, 8 bands): from 3 s (82 irreducible k-points) to 4 s (614 irreducible k-points) on 4 vCPUs, summing to 11 s.", "Together these used 39 vCPU-minutes."]}}